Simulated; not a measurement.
{"formula": "KHSiO3", "space_group": "Cmce", "property": "spin–orbit splittings at the band edges", "method": {"name": "r²SCAN with spin–orbit coupling", "program": "dft", "known_error": "In our tests on 11 semiconductors with no atom heavier than tellurium, r²SCAN's split-off energies were typically 5% under the measured ones (in Carrier and Wei, arXiv:cond-mat/0403409), while its gaps are usually too narrow, and its spin splittings have had only one test against measurement (Sakano et al., arXiv:1205.3005)."}, "notes": ["The bands, and so the gap, were made self-consistent with spin–orbit coupling, with no atom moved.", "The crystal has an inversion, which with time reversal keeps every level twofold, so no band's spins are split.", "Coordinates of k are in the reciprocal axes of the conventional cell.", "The remaining notes are on the crystal's structure and ground state.", "The gap in r²SCAN is typically 20 to 30% too narrow, by our tests."], "structure": {"cell": {"a": 11.537, "b": 9.622, "c": 11.221}, "sites": [["K", "8e", 0.25, 0.2378, 0.25], ["K", "8f", 0, 0.1806, 0.5424], ["H", "8c", 0.25, 0.25, 0], ["H", "8f", 0, 0.1659, 0.3092], ["Si", "8d", 0.1976, 0, 0], ["Si", "8f", 0, 0.0161, 0.8152], ["O", "8f", 0, 0.0606, 0.3149], ["O", "8f", 0, 0.1789, 0.8004], ["O", "16g", 0.1131, 0.0469, 0.1122], ["O", "16g", 0.2273, 0.1346, 0.5339]], "relaxed_in": "r²SCAN", "starting_structure": "a measured one from the Crystallography Open Database"}, "values": {"r²SCAN_gap_without_the_coupling_eV": 5.53, "r²SCAN_gap_with_the_coupling_eV": 5.53, "valence_top_at": "near k = (0.04, 0.54, 0)", "conduction_bottom_at": "Γ", "valence_spin_splitting_meV": 0, "valence_spin_splitting_coefficient_α_eV_Å": 0, "conduction_spin_splitting_meV": 0, "conduction_spin_splitting_coefficient_α_eV_Å": 0}, "ground_state": {"method": "r²SCAN", "program": "dft", "energy_above_hull_meV_per_atom": 0, "magnetic_order": "none"}, "notes_on_the_results": {"notes": ["Without the coupling, neither edge is a threefold level that lies clear of the other bands, so no split-off energy is given."]}, "run_times": {"this_property": ["r²SCAN+SOC single point with band energies (48 atoms, 16 k-points, with a search for the band edges over many further k-points): 39 s on 16 vCPUs (AMD EPYC)."]}}